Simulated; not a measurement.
{"what": "Modifying a surface, as before an etch: added HCl, on a rearranged form of bare monoclinic ZrO₂(001)", "coverage": "1 HCl molecule in the cell, which is 0.9 per nm², or 1/4 for each (1×1) cell of the unreconstructed face", "series": "The coverage changes, through 1, 3, 6, 9 and 12 in the cell.", "method": "Plane-wave PAW DFT in our DFT code, with a smooth cutoff centred on 570 eV, a Γ-centred 2×2 mesh, a dipole correction, and Gaussian smearing of 0.02 eV, extrapolated to zero. Slabs and gases were relaxed in r²SCAN+rVV10. RPBE, rev-vdW-DF2 and HSE06 are single points on the r²SCAN+rVV10 structures and lattice, and of those only rev-vdW-DF2 has dispersion. The cell keeps the untreated lattice, so a modified layer can be strained. Energies have no zero-point, thermal or spin–orbit terms, and none is a barrier. Each slab's energy had a search for lower electronic states, spin-polarised ones included (a lighter one in HSE06). Each gas is the lowest of a few shapes, in each functional's own lowest spin, which needn't be the measured ground state.", "starting_surface": "Zr₃₂O₆₄, over 107.3 Å². The slab was cut from the bulk crystal, with 4 trilayers, of which the lowest is held. Its back is bare and relaxed. All that, and any count in its name, describes the surface as it was first made. A further search with nothing added, on learned potentials and then in DFT, found a rearranged form, which is the start here. Its energy against the first, in eV a cell, is -0.31 in r²SCAN+rVV10, -0.10 in RPBE and -0.19 in rev-vdW-DF2. Back bonds broken: 2 Zr–O. New ones: 2 Zr–O. A real surface needn't have this form.", "search": "Basin hopping with short anneals, on the learned potentials PET-MAD-XS and PET-MAD-S (1.6), which have no spin, tried 4,911 structures, with the added atoms on the surface, in its bonds and beneath it. The lowest from a search that began on the surface as it was first made was a start and a candidate too. The lowest structures on like materials and with other added elements were also tried here, first on a learned potential. The surface's own atoms could move, but none was added or lost. A structure didn't count if a molecule had come off (but for a hydride that hydrogen bonds hold), if two like added atoms had bonded, if one lay among the held atoms, or if it stood over 6 Å above the starting top. DFT calculated 18 of them and relaxed 11, with PET-MAD-S choosing the optimiser's steps. The lowest in this cell needn't be the real surface's form, nor one that it can reach.", "known_errors": "This surface's values haven't been checked against measurements. On elemental metals, r²SCAN+rVV10 overbound 14 measured adatoms by a mean 12% of their bonds (0.41 eV), and RPBE erred by 5%. Against nine measured enthalpies of reactions among main-group gases, the bare electronic energies were off by a mean 2% (0.16 eV) in r²SCAN+rVV10, 8% in RPBE, 5% in rev-vdW-DF2 and 2% in HSE06. Against four of tungsten's fluorides, which also lack spin–orbit coupling, r²SCAN+rVV10 overbound by a mean 7% (0.9 eV). Removal energies haven't been checked against measurements, and aren't etch rates. They can jump by several eV between coverages, with how well the hole heals. Of about 1,600 whose remaining atoms another calculation also reached, a fifth were over 10% lower with the rest in its lowest known form. RPBE's removal energies can be far below the others'. In one test each on Si, TiN and HfO₂, relaxing the slabs in RPBE at its own volume raised them by 1, 5 and 19% (up to 0.65 eV), which closed under a fifth of that difference. A second search, twice as hard and from another seed, ended over 0.05 eV a cell above or below the first in 3 of 78 plain overlayers, and in 33 of 76 rebuilt layers. Those 33 differed by a median 3% of the mean reaction energy (0.04 eV), and four by over 10%. On the same structures and one k-point, VASP differed from our DFT code by a mean 0.7% in both 173 reaction energies (0.01 eV) and 100 removal energies (0.03 eV).", "lowest_structure_in_r²SCAN+rVV10": "The added atoms lie on the surface, and break none of its back bonds. Still whole: 0 of the 1 HCl.", "reaction_energies_eV (negative is downhill)": [{"reaction": "HCl(g) → HCl(surface, split or whole)", "mean_from_the_starting_surface": {"r²SCAN+rVV10": -2.86, "RPBE": -1.87, "rev-vdW-DF2": -2.56, "HSE06": -2.41}, "methods_on_its_sign": "they agree"}], "the_modified_layer": {"about": "All in r²SCAN+rVV10, as means over each group. For the surface's own atoms, two numbers are the values before and after the modification. Bonds are judged by distance. A back bond joins two of the starting surface's atoms, other than H and terminal groups, and counts as broken once it's 25% longer or another atom has gone into it. ICOHP (more negative for a stronger covalent bond, and not a bond energy) and the bond order ICOBI come from our DFT code's own, still provisional projection, and compare only between bonds of the same elements. Bader's charges are left out where their basins are in doubt. Löwdin's depend on the projection, and show only trends.", "added_atoms": [{"atoms": "1 Cl, bonded to 2 Zr", "height_over_those_Å": 1.28, "Bader_charge_e": -0.73, "Löwdin_charge_e": -0.39, "Cl–Zr": {"length_Å": 2.668, "range_Å": [2.6, 2.73], "ICOHP_eV": -2.84, "ICOBI": 0.43}}, {"atoms": "1 H, bonded to 1 O", "height_over_those_Å": 0.93, "Bader_charge_e": 0.6, "Löwdin_charge_e": 0.42, "H–O": {"length_Å": 0.962, "ICOHP_eV": -9.31, "ICOBI": 0.79}}], "lowest_and_highest_added_atom_over_the_starting_top_Å": [0.22, 1.1], "mean_distance_to_the_nearest_like_added_atom_Å": {"Cl": 10.26, "H": 10.26}, "the_surface's_atoms": [{"atoms": "1 O, bonded to 1 H of the added atoms", "rise_Å": 0.32, "Bader_charge_e": [-1.27, -1.29], "change_of_Löwdin_charge_e": -0.04, "back_bonds_an_atom": {"before": 2.0, "kept": 2.0}, "kept_back_bonds": {"to": "Zr", "length_Å": [1.993, 2.191], "ICOHP_eV": [-6.33, -3.86], "ICOBI": [0.91, 0.49]}}, {"atoms": "2 Zr, bonded to 1 Cl of the added atoms", "rise_Å": 0.06, "Bader_charge_e": [2.62, 2.64], "change_of_Löwdin_charge_e": -0.03, "back_bonds_an_atom": {"before": 5.5, "kept": 5.5}, "kept_back_bonds": {"to": "O", "length_Å": [2.099, 2.138], "ICOHP_eV": [-4.78, -4.35], "ICOBI": [0.656, 0.592]}}], "broken_back_bonds_in_the_cell": 0}, "levels_eV": {"about": "The edges are the highest filled and lowest empty levels on the mesh, from the vacuum over the top face. The whole slab's are often states of its untreated back, so the upper half's take only levels with a third or more of their weight above about the starting slab's middle, and can jump by 1 eV or more as a level crosses that share. They are a thin slab's, which may be surface states, and aren't the bulk's ionisation energy or electron affinity.", "edges": {"r²SCAN+rVV10": {"before": {"whole_slab": [-7.68, -3.7], "upper_half": [-8.02, -3.51]}, "after": {"whole_slab": [-7.43, -3.44], "upper_half": [-7.78, -3.23]}}, "HSE06": {"before": {"whole_slab": [-8.43, -3.37], "upper_half": [-8.76, -3.16]}, "after": {"whole_slab": [-8.17, -3.1], "upper_half": [-8.52, -2.86]}}}, "rise_of_the_vacuum_level_over_the_held_atoms'_potential": {"r²SCAN+rVV10": -0.25, "RPBE": -0.23, "rev-vdW-DF2": -0.26, "HSE06": -0.26}}, "other_structures": {"others_that_r²SCAN+rVV10_relaxed_to_within_0.01_to_0.2_eV_a_cell": 1}, "structure": {"about": "Relaxed in r²SCAN+rVV10, in Cartesian Å, and without its 56 deepest atoms.", "cell": [[10.255, 0.0, 0.0], [0.0, 10.464, 0.0], [0.0, 0.0, 29.0]], "added": ["H 8.11 3.95 13.17", "Cl 5.36 4.09 12.30"], "others": ["O 8.35 3.95 12.24", "O 2.68 7.09 12.07", "O 7.72 6.90 12.02", "O 7.95 1.19 11.95", "O 2.94 1.31 11.94", "O 0.39 9.45 11.85", "O 5.51 9.40 11.84", "O 1.99 4.32 11.82", "Zr 3.49 5.53 11.20", "Zr 8.82 5.64 11.07", "Zr 9.29 0.15 10.98", "Zr 4.20 0.18 10.98", "Zr 1.52 8.16 10.89", "Zr 6.56 8.08 10.87", "Zr 7.15 2.64 10.83", "Zr 2.00 2.67 10.77", "O 0.05 6.81 10.43", "O 0.23 1.66 10.39", "O 5.10 6.78 10.39", "O 5.47 1.55 10.32", "O 8.22 9.18 9.91", "O 3.11 9.20 9.90", "O 8.45 3.99 9.77", "O 3.40 3.94 9.69", "O 2.70 6.51 9.43", "O 7.91 6.53 9.39", "O 8.11 1.34 9.34", "O 3.04 1.30 9.31", "O 6.09 3.65 9.07", "O 0.91 3.69 9.05", "O 0.68 9.02 9.05", "O 5.80 8.98 9.04", "Zr 4.33 7.57 8.55", "Zr 9.49 7.64 8.50", "Zr 9.63 2.49 8.47", "Zr 4.52 2.50 8.46", "Zr 7.20 10.24 8.16", "Zr 2.12 10.24 8.14", "Zr 7.23 4.98 8.11", "Zr 2.13 4.97 8.11"]}, "run_times": ["r²SCAN+rVV10 relaxation of the starting surface in our DFT code, with other functionals' single points, 2 runs (96 atoms): 742 to 1,550 s each on 16 vCPUs (Intel Xeon).", "r²SCAN+rVV10 relaxations of a gas in our DFT code, with other functionals' single points (2 atoms): 291 s on 8 vCPUs (AMD EPYC).", "relaxations with the treatment undone, on the learned potential PET-MAD-S (1.6): 27 s on 16 vCPUs (AMD EPYC 9755).", "HSE06 single points in our DFT code, from r²SCAN+rVV10's states (96 atoms): 938 s on 32 vCPUs (Intel Xeon).", "basin hopping on the learned potentials PET-MAD-XS and PET-MAD-S (1.6), 3 runs (98 atoms): 1,177 to 1,389 s each on 16 vCPUs (AMD EPYC, Intel Xeon).", "r²SCAN+rVV10 relaxations of a coverage's candidates in our DFT code, with other functionals' single points (98 atoms): 1,668 s on 16 vCPUs (AMD EPYC).", "relaxations with a learned potential, and not DFT, 3 runs (98 atoms): 1 s each on one shared H100.", "a look for atoms to remove, on the learned potential PET-MAD-S (1.6): 2 s on 16 vCPUs (AMD EPYC).", "HSE06 single points in our DFT code, from r²SCAN+rVV10's states (98 atoms): 40 s on one H100."]}